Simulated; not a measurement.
{"formula": "LiSbSiO5", "space_group": "C2/c", "property": "Bader charges", "method": {"name": "r²SCAN, with Bader's analysis of the density", "program": "our DFT code", "known_error": "In our tests on over 100 crystals, our DFT code's and VASP's mean charges of an element differed by 0.01 e in the median, and by about 0.3 e at most, in perchlorates, where our DFT code's match a calculation with all the electrons."}, "notes": ["Sites are numbered by element in the order of the structure's list, and are given only where an element's atoms differ by 0.05 e or more.", "A Bader charge is not an oxidation state: in a salt it's usually smaller, and in an alloy it also counts how the atoms share the space.", "Our own script averages the atoms' charges, and gives any maximum of the density on a bond between two like atoms of a non-metal or metalloid to those atoms.", "The values leave out spin–orbit coupling.", "The remaining notes are on the crystal's structure and ground state.", "The gap in r²SCAN is typically 20 to 30% too narrow, by our tests."], "structure": {"cell": {"a": 7.279, "b": 8.019, "c": 7.258, "beta": 118.94}, "sites": [["Li", "4e", 0, 0.3199, 0.25], ["Sb", "4a", 0, 0, 0], ["Si", "4e", 0, 0.6474, 0.25], ["O", "4e", 0, 0.0846, 0.25], ["O", "8f", 0.0202, 0.2386, 0.5757], ["O", "8f", 0.1912, 0.4875, 0.8568]], "relaxed_in": "r²SCAN", "starting_structure": "a calculated one from the Alexandria database"}, "values": {"mean_charges_e": {"Li": 0.91, "Sb": 3.23, "Si": 3.33, "O": -1.49}, "charges_of_unlike_sites_e": {"O1": -1.33, "O2": -1.54, "O3": -1.53}, "mean_basin_volumes_Å3": {"Li": 3.3, "Sb": 8.5, "Si": 2.8, "O": 15.6}}, "ground_state": {"method": "r²SCAN", "program": "our DFT code", "energy_above_hull_meV_per_atom": 2, "magnetic_order": "none"}, "run_times": {"this_property": ["Our DFT code, r²SCAN single point with Bader charges (16 atoms, 243 k-points): 11 s on 16 vCPUs (Intel Xeon)."]}}